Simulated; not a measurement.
{"material": "Al₀.₉₃₇₅Ga₀.₀₆₂₅P₀.₂₅Sb₀.₇₅/Hg₀.₃₁₂₅Zn₀.₃₁₂₅Mg₀.₃₇₅Se on InP(110)", "family": "junctions between semiconductors of different families", "design": {"substrate": "InP", "face": "110", "first": "Al0.9375Ga0.0625P0.25Sb0.75", "second": "Hg0.3125Zn0.3125Mg0.375Se"}, "junction": "Al₀.₉₃₇₅Ga₀.₀₆₂₅P₀.₂₅Sb₀.₇₅/Hg₀.₃₁₂₅Zn₀.₃₁₂₅Mg₀.₃₇₅Se on InP(110)", "substrate": "InP", "face": "110", "method": "VASP. Each layer is strained to the substrate's lattice and relaxed in r²SCAN+rVV10. Its band edges are HSE06's, plus the shift that spin–orbit coupling gives the valence edge in r²SCAN. A superlattice of the two, relaxed in r²SCAN, lines them up. An alloy's conduction edge is the centre of its lowest unfolded valley. Its valence edge comes from the centre of its cell's three top levels, split again by the standard three-band formula, with its parents' calculated splitting under this strain and the cell's own strength of spin–orbit coupling.", "check_against_measurements": {"summary": "Against 14 measured junctions between families, the barrier for holes missed by 0.38 eV on average and by up to 0.75. Ten have germanium or its tin alloy as one side, six of them from one laboratory, and all ten steps came out too large in size. Only two join a III–V to a II–VI, and both came out about 0.2 eV too small. The other two, with silicon and copper chloride, came out 0.6 eV too small, and silicon-rich layers were left out of these rules after that was seen. Ten were measured on (001), where the offset depends on the interface's make-up, and all were calculated on (110). Barriers for electrons missed by 0.34 on average, their changes were no better than predicting none, and the gaps weren't scored.", "properties": {"barrier for holes": {"bar": "missed, with values 0.38 eV off on average against a bar of 0.34, though its error in a change is 0.17 where predicting no change has 0.49", "least_change_taken_as_resolved": "0.65 eV"}}, "failed": {"barrier for electrons": "an error in a change of 0.34 eV, against a bar of 0.17 and 0.33 for predicting no change"}}, "limits": "The atoms are at rest and the interfaces abrupt. Each layer is taken as coherent and uniform, whether or not it could be grown so. This method's gaps are mostly too small, by up to about 0.3 eV in cubic III–V compounds, 0.5 in cubic II–VI ones and 0.9 in ZnO, so it can close a narrow gap that is really open. Real interfaces between families mix and dope each other, which is left out. Against the centre of the top levels in cells of 256 atoms, in r²SCAN without spin–orbit coupling, an alloy's valence edge was mostly within 0.04 eV, but up to 0.12 too low in alloys of very unlike anions, whose highest, partly localised level lay up to 0.18 above it. The small cell also mixes the valleys, so the conduction edge can lie 0.3 eV above the cell's lowest level, and is then uncertain by about 0.1.", "definition": "A barrier is the step in energy that a carrier meets in passing from the first layer into the second, as the mean of the superlattice's two interfaces. For electrons it is the second layer's conduction edge less the first's, and for holes the first layer's valence edge less the second's.", "barriers_eV": {"HSE06": {"electrons": -0.579, "holes": 1.063}, "HSE06 with spin–orbit coupling": {"electrons": -0.579, "holes": 1.118}}, "alignment_as_calculated": "of type II, with electrons in the second layer and holes in the first, whose edges lie 0.55 eV apart (within the method's error of touching), though its smaller barrier is near enough to zero for the method's error to change the type", "first_layer": {"material": "Al0.9375Ga0.0625P0.25Sb0.75", "cell": "one special quasirandom structure of 32 atoms", "unstrained_a_by_Vegards_law_A": 5.986, "mean_strain_in_plane_percent": -1.69, "strain_along_growth_axis_percent": 1.06, "mean_tensile_stress_in_plane_GPa": -2.1, "mean_bond_lengths_A": {"Al–P": 2.41, "Al–Sb": 2.633, "Ga–P": 2.414, "Ga–Sb": 2.625}, "band_gap_eV": {"HSE06": 1.279, "HSE06 with spin–orbit coupling": 1.134}, "HSE06_valleys_above_conduction_edge_eV": {"X": [0.23, 0.2, 0.0], "Δ": [0.28, 0.27, 0.07], "L": [0.8, 0.83, 0.52, 0.5], "Γ": [0.99]}, "splitting_of_top_two_valence_bands_from_its_parents_under_this_strain_eV": 0.132, "small_cells_own_highest_level_above_the_valence_edge_eV": 0.053, "structure_before_relaxing": {"cell_A": [[8.323, 0.0, 0.0], [0.0, 11.77, 0.0], [0.0, 0.0, 8.552]], "symbols": ["Al", "P", "Al", "Sb", "Al", "Sb", "Al", "Sb", "Al", "P", "Al", "P", "Ga", "Sb", "Al", "Sb", "Al", "Sb", "Al", "Sb", "Al", "Sb", "Al", "Sb", "Al", "P", "Al", "Sb", "Al", "Sb", "Al", "Sb"], "positions_A": [[0.0, 0.0, 1.069], [0.0, 1.471, 3.207], [2.081, 2.942, 3.207], [2.081, 4.414, 1.069], [0.0, 0.0, 5.345], [0.0, 1.471, 7.483], [2.081, 2.942, 7.483], [2.081, 4.414, 5.345], [0.0, 5.885, 1.069], [0.0, 7.356, 3.207], [2.081, 8.828, 3.207], [2.081, 10.299, 1.069], [0.0, 5.885, 5.345], [0.0, 7.356, 7.483], [2.081, 8.828, 7.483], [2.081, 10.299, 5.345], [4.161, 0.0, 1.069], [4.161, 1.471, 3.207], [6.242, 2.942, 3.207], [6.242, 4.414, 1.069], [4.161, 0.0, 5.345], [4.161, 1.471, 7.483], [6.242, 2.942, 7.483], [6.242, 4.414, 5.345], [4.161, 5.885, 1.069], [4.161, 7.356, 3.207], [6.242, 8.828, 3.207], [6.242, 10.299, 1.069], [4.161, 5.885, 5.345], [4.161, 7.356, 7.483], [6.242, 8.828, 7.483], [6.242, 10.299, 5.345]]}, "structure_after_relaxing": {"cell_A": [[8.323, 0.0, 0.0], [0.0, 11.77, 0.0], [0.0, 0.0, 8.556]], "symbols": ["Al", "P", "Al", "Sb", "Al", "Sb", "Al", "Sb", "Al", "P", "Al", "P", "Ga", "Sb", "Al", "Sb", "Al", "Sb", "Al", "Sb", "Al", "Sb", "Al", "Sb", "Al", "P", "Al", "Sb", "Al", "Sb", "Al", "Sb"], "positions_A": [[0.14, -0.042, 1.229], [0.032, 1.397, 3.168], [1.928, 2.824, 3.198], [2.057, 4.444, 1.145], [0.019, 0.093, 5.172], [0.023, 1.406, 7.507], [2.069, 3.039, 7.481], [2.064, 4.444, 5.256], [0.002, 6.037, 1.24], [0.023, 7.405, 3.192], [2.072, 8.733, 3.092], [2.04, 10.237, 1.17], [0.029, 6.047, 5.188], [0.028, 7.358, 7.499], [2.051, 8.993, 7.662], [2.052, 10.222, 5.302], [3.999, -0.163, 1.112], [4.148, 1.433, 3.183], [6.411, 2.793, 3.181], [6.268, 4.442, 1.149], [4.154, -0.025, 5.333], [4.138, 1.425, 7.53], [6.255, 3.004, 7.503], [6.269, 4.45, 5.26], [4.161, 5.995, 1.252], [4.132, 7.408, 3.175], [6.244, 8.606, 3.19], [6.262, 10.253, 1.14], [4.141, 6.035, 5.146], [4.123, 7.366, 7.502], [6.259, 8.874, 7.478], [6.278, 10.245, 5.255]]}}, "second_layer": {"material": "Hg0.3125Zn0.3125Mg0.375Se", "cell": "one special quasirandom structure of 32 atoms", "unstrained_a_by_Vegards_law_A": 5.916, "mean_strain_in_plane_percent": -0.52, "strain_along_growth_axis_percent": 0.26, "mean_tensile_stress_in_plane_GPa": -0.5, "mean_bond_lengths_A": {"Hg–Se": 2.65, "Mg–Se": 2.556, "Zn–Se": 2.468}, "band_gap_eV": {"HSE06": 1.764, "HSE06 with spin–orbit coupling": 1.673}, "HSE06_valleys_above_conduction_edge_eV": {"Γ": [0.0], "L": [1.39, 1.37, 1.43, 1.6], "X": [2.03, 2.04, 1.97], "Δ": [2.13, 2.14, 2.07]}, "splitting_of_top_two_valence_bands_from_its_parents_under_this_strain_eV": 0.031, "small_cells_own_highest_level_above_the_valence_edge_eV": 0.038, "structure_before_relaxing": {"cell_A": [[8.323, 0.0, 0.0], [0.0, 11.77, 0.0], [0.0, 0.0, 8.393]], "symbols": ["Zn", "Se", "Mg", "Se", "Mg", "Se", "Zn", "Se", "Hg", "Se", "Mg", "Se", "Mg", "Se", "Hg", "Se", "Zn", "Se", "Mg", "Se", "Zn", "Se", "Hg", "Se", "Hg", "Se", "Mg", "Se", "Hg", "Se", "Zn", "Se"], "positions_A": [[0.0, 0.0, 1.049], [0.0, 1.471, 3.147], [2.081, 2.942, 3.147], [2.081, 4.414, 1.049], [0.0, 0.0, 5.246], [0.0, 1.471, 7.344], [2.081, 2.942, 7.344], [2.081, 4.414, 5.246], [0.0, 5.885, 1.049], [0.0, 7.356, 3.147], [2.081, 8.828, 3.147], [2.081, 10.299, 1.049], [0.0, 5.885, 5.246], [0.0, 7.356, 7.344], [2.081, 8.828, 7.344], [2.081, 10.299, 5.246], [4.161, 0.0, 1.049], [4.161, 1.471, 3.147], [6.242, 2.942, 3.147], [6.242, 4.414, 1.049], [4.161, 0.0, 5.246], [4.161, 1.471, 7.344], [6.242, 2.942, 7.344], [6.242, 4.414, 5.246], [4.161, 5.885, 1.049], [4.161, 7.356, 3.147], [6.242, 8.828, 3.147], [6.242, 10.299, 1.049], [4.161, 5.885, 5.246], [4.161, 7.356, 7.344], [6.242, 8.828, 7.344], [6.242, 10.299, 5.246]]}, "structure_after_relaxing": {"cell_A": [[8.323, 0.0, 0.0], [0.0, 11.77, 0.0], [0.0, 0.0, 8.389]], "symbols": ["Zn", "Se", "Mg", "Se", "Mg", "Se", "Zn", "Se", "Hg", "Se", "Mg", "Se", "Mg", "Se", "Hg", "Se", "Zn", "Se", "Mg", "Se", "Zn", "Se", "Hg", "Se", "Hg", "Se", "Mg", "Se", "Hg", "Se", "Zn", "Se"], "positions_A": [[0.001, 0.005, 1.058], [-0.006, 1.375, 3.096], [2.093, 2.835, 3.158], [2.089, 4.232, 0.989], [-0.002, 0.017, 5.264], [0.146, 1.372, 7.418], [2.104, 2.854, 7.351], [1.996, 4.262, 5.325], [0.024, 5.918, 1.039], [-0.001, 7.445, 3.225], [2.083, 8.884, 3.121], [2.085, 10.463, 1.121], [0.002, 5.909, 5.269], [-0.15, 7.477, 7.289], [2.052, 8.958, 7.338], [2.14, 10.426, 5.14], [4.176, 0.005, 1.049], [4.178, 1.335, 3.153], [6.24, 2.83, 3.142], [6.245, 4.313, 1.098], [4.173, -0.006, 5.249], [4.043, 1.33, 7.335], [6.239, 2.804, 7.32], [6.316, 4.353, 5.169], [4.144, 5.895, 1.022], [4.168, 7.47, 3.145], [6.243, 8.939, 3.125], [6.249, 10.401, 0.977], [4.129, 5.844, 5.261], [4.267, 7.504, 7.331], [6.219, 8.977, 7.341], [6.189, 10.355, 5.3]]}}, "superlattice_before_relaxing": {"cell_A": [[8.323, 0.0, 0.0], [0.0, 11.77, 0.0], [0.0, 0.0, 33.888]], "symbols": ["Al", "P", "Al", "Sb", "Al", "Sb", "Al", "Sb", "Al", "P", "Al", "P", "Ga", "Sb", "Al", "Sb", "Al", "Sb", "Al", "Sb", "Al", "Sb", "Al", "Sb", "Al", "P", "Al", "Sb", "Al", "Sb", "Al", "Sb", "Al", "P", "Al", "Sb", "Al", "Sb", "Al", "Sb", "Al", "P", "Al", "P", "Ga", "Sb", "Al", "Sb", "Al", "Sb", "Al", "Sb", "Al", "Sb", "Al", "Sb", "Al", "P", "Al", "Sb", "Al", "Sb", "Al", "Sb", "Zn", "Se", "Mg", "Se", "Mg", "Se", "Zn", "Se", "Hg", "Se", "Mg", "Se", "Mg", "Se", "Hg", "Se", "Zn", "Se", "Mg", "Se", "Zn", "Se", "Hg", "Se", "Hg", "Se", "Mg", "Se", "Hg", "Se", "Zn", "Se", "Zn", "Se", "Mg", "Se", "Mg", "Se", "Zn", "Se", "Hg", "Se", "Mg", "Se", "Mg", "Se", "Hg", "Se", "Zn", "Se", "Mg", "Se", "Zn", "Se", "Hg", "Se", "Hg", "Se", "Mg", "Se", "Hg", "Se", "Zn", "Se"], "positions_A": [[0.14, 11.728, 1.229], [0.032, 1.397, 3.168], [1.928, 2.824, 3.198], [2.057, 4.444, 1.145], [0.019, 0.093, 5.172], [0.023, 1.406, 7.507], [2.069, 3.039, 7.481], [2.064, 4.444, 5.256], [0.002, 6.037, 1.24], [0.023, 7.405, 3.192], [2.072, 8.733, 3.092], [2.04, 10.237, 1.17], [0.029, 6.047, 5.188], [0.028, 7.358, 7.499], [2.051, 8.993, 7.662], [2.052, 10.222, 5.302], [3.999, 11.607, 1.112], [4.148, 1.433, 3.183], [6.411, 2.793, 3.181], [6.268, 4.442, 1.149], [4.154, 11.745, 5.333], [4.138, 1.425, 7.53], [6.255, 3.004, 7.503], [6.269, 4.45, 5.26], [4.161, 5.995, 1.252], [4.132, 7.408, 3.175], [6.244, 8.606, 3.19], [6.262, 10.253, 1.14], [4.141, 6.035, 5.146], [4.123, 7.366, 7.502], [6.259, 8.874, 7.478], [6.278, 10.245, 5.255], [0.14, 11.728, 9.784], [0.032, 1.397, 11.723], [1.928, 2.824, 11.754], [2.057, 4.444, 9.701], [0.019, 0.093, 13.728], [0.023, 1.406, 16.062], [2.069, 3.039, 16.037], [2.064, 4.444, 13.811], [0.002, 6.037, 9.795], [0.023, 7.405, 11.748], [2.072, 8.733, 11.647], [2.04, 10.237, 9.725], [0.029, 6.047, 13.743], [0.028, 7.358, 16.054], [2.051, 8.993, 16.217], [2.052, 10.222, 13.858], [3.999, 11.607, 9.667], [4.148, 1.433, 11.738], [6.411, 2.793, 11.736], [6.268, 4.442, 9.704], [4.154, 11.745, 13.889], [4.138, 1.425, 16.086], [6.255, 3.004, 16.058], [6.269, 4.45, 13.816], [4.161, 5.995, 9.808], [4.132, 7.408, 11.73], [6.244, 8.606, 11.745], [6.262, 10.253, 9.696], [4.141, 6.035, 13.702], [4.123, 7.366, 16.058], [6.259, 8.874, 16.034], [6.278, 10.245, 13.811], [0.001, 0.005, 18.169], [8.316, 1.375, 20.207], [2.093, 2.835, 20.27], [2.089, 4.232, 18.101], [8.321, 0.017, 22.375], [0.146, 1.372, 24.529], [2.104, 2.854, 24.463], [1.996, 4.262, 22.436], [0.024, 5.918, 18.15], [8.322, 7.445, 20.336], [2.083, 8.884, 20.232], [2.085, 10.463, 18.232], [0.002, 5.909, 22.38], [8.173, 7.477, 24.401], [2.052, 8.958, 24.449], [2.14, 10.426, 22.252], [4.176, 0.005, 18.16], [4.178, 1.335, 20.264], [6.24, 2.83, 20.253], [6.245, 4.313, 18.209], [4.173, 11.764, 22.36], [4.043, 1.33, 24.446], [6.239, 2.804, 24.432], [6.316, 4.353, 22.28], [4.144, 5.895, 18.133], [4.168, 7.47, 20.257], [6.243, 8.939, 20.236], [6.249, 10.401, 18.088], [4.129, 5.844, 22.372], [4.267, 7.504, 24.442], [6.219, 8.977, 24.452], [6.189, 10.355, 22.411], [0.001, 0.005, 26.557], [8.316, 1.375, 28.596], [2.093, 2.835, 28.658], [2.089, 4.232, 26.489], [8.321, 0.017, 30.763], [0.146, 1.372, 32.918], [2.104, 2.854, 32.851], [1.996, 4.262, 30.824], [0.024, 5.918, 26.539], [8.322, 7.445, 28.725], [2.083, 8.884, 28.621], [2.085, 10.463, 26.621], [0.002, 5.909, 30.769], [8.173, 7.477, 32.789], [2.052, 8.958, 32.837], [2.14, 10.426, 30.64], [4.176, 0.005, 26.549], [4.178, 1.335, 28.652], [6.24, 2.83, 28.641], [6.245, 4.313, 26.597], [4.173, 11.764, 30.748], [4.043, 1.33, 32.835], [6.239, 2.804, 32.82], [6.316, 4.353, 30.669], [4.144, 5.895, 26.521], [4.168, 7.47, 28.645], [6.243, 8.939, 28.625], [6.249, 10.401, 26.476], [4.129, 5.844, 30.761], [4.267, 7.504, 32.83], [6.219, 8.977, 32.841], [6.189, 10.355, 30.8]]}, "superlattice_after_relaxing": {"cell_A": [[8.323, 0.0, 0.0], [0.0, 11.77, 0.0], [0.0, 0.0, 33.888]], "symbols": ["Al", "P", "Al", "Sb", "Al", "Sb", "Al", "Sb", "Al", "P", "Al", "P", "Ga", "Sb", "Al", "Sb", "Al", "Sb", "Al", "Sb", "Al", "Sb", "Al", "Sb", "Al", "P", "Al", "Sb", "Al", "Sb", "Al", "Sb", "Al", "P", "Al", "Sb", "Al", "Sb", "Al", "Sb", "Al", "P", "Al", "P", "Ga", "Sb", "Al", "Sb", "Al", "Sb", "Al", "Sb", "Al", "Sb", "Al", "Sb", "Al", "P", "Al", "Sb", "Al", "Sb", "Al", "Sb", "Zn", "Se", "Mg", "Se", "Mg", "Se", "Zn", "Se", "Hg", "Se", "Mg", "Se", "Mg", "Se", "Hg", "Se", "Zn", "Se", "Mg", "Se", "Zn", "Se", "Hg", "Se", "Hg", "Se", "Mg", "Se", "Hg", "Se", "Zn", "Se", "Zn", "Se", "Mg", "Se", "Mg", "Se", "Zn", "Se", "Hg", "Se", "Mg", "Se", "Mg", "Se", "Hg", "Se", "Zn", "Se", "Mg", "Se", "Zn", "Se", "Hg", "Se", "Hg", "Se", "Mg", "Se", "Hg", "Se", "Zn", "Se"], "positions_A": [[0.11, 11.852, 1.228], [0.031, 1.571, 3.127], [1.929, 3.018, 3.109], [2.062, 4.524, 0.959], [0.019, 0.252, 5.122], [0.021, 1.557, 7.459], [2.07, 3.185, 7.459], [2.069, 4.581, 5.216], [0.045, 6.185, 1.124], [0.036, 7.543, 3.106], [2.078, 8.878, 3.138], [2.058, 10.462, 1.337], [0.036, 6.189, 5.115], [0.031, 7.513, 7.428], [2.052, 9.148, 7.642], [2.054, 10.391, 5.311], [4.045, 11.732, 1.006], [4.153, 1.604, 3.061], [6.413, 2.955, 3.226], [6.275, 4.648, 1.249], [4.158, 11.911, 5.231], [4.141, 1.57, 7.459], [6.254, 3.148, 7.51], [6.267, 4.609, 5.288], [4.122, 6.126, 1.212], [4.13, 7.55, 3.13], [6.248, 8.765, 3.126], [6.274, 10.325, 1.014], [4.139, 6.181, 5.1], [4.124, 7.527, 7.438], [6.261, 9.037, 7.445], [6.279, 10.397, 5.206], [0.142, 11.888, 9.734], [0.039, 1.568, 11.66], [1.933, 2.999, 11.793], [2.059, 4.585, 9.694], [0.007, 0.266, 13.647], [-0.005, 1.509, 15.986], [2.073, 3.08, 16.154], [2.058, 4.575, 13.916], [0.002, 6.181, 9.717], [0.025, 7.549, 11.666], [2.073, 8.88, 11.581], [2.042, 10.399, 9.685], [0.017, 6.18, 13.639], [-0.005, 7.54, 15.905], [2.066, 9.086, 16.046], [2.045, 10.399, 13.759], [4.001, 11.77, 9.618], [4.144, 1.585, 11.707], [6.409, 2.94, 11.736], [6.266, 4.59, 9.702], [4.162, 11.904, 13.87], [4.17, 1.518, 16.107], [6.251, 3.103, 16.08], [6.268, 4.578, 13.83], [4.161, 6.141, 9.719], [4.131, 7.552, 11.63], [6.243, 8.752, 11.733], [6.264, 10.407, 9.68], [4.146, 6.138, 13.549], [4.173, 7.58, 15.79], [6.261, 9.101, 16.119], [6.286, 10.395, 13.824], [-0.002, -0.041, 18.079], [8.323, 1.189, 20.224], [2.088, 2.652, 20.342], [2.096, 4.194, 18.282], [8.313, -0.173, 22.4], [0.14, 1.188, 24.559], [2.098, 2.677, 24.5], [2.01, 4.089, 22.481], [0.015, 5.927, 18.032], [8.334, 7.266, 20.399], [2.085, 8.708, 20.211], [2.088, 10.308, 18.136], [0.017, 5.717, 22.428], [8.172, 7.282, 24.454], [2.048, 8.78, 24.466], [2.132, 10.237, 22.248], [4.179, -0.027, 18.197], [4.172, 1.168, 20.359], [6.242, 2.648, 20.225], [6.237, 4.214, 18.202], [4.162, 11.577, 22.427], [4.043, 1.156, 24.496], [6.24, 2.65, 24.431], [6.323, 4.174, 22.258], [4.157, 5.936, 17.889], [4.163, 7.28, 20.236], [6.245, 8.711, 20.343], [6.247, 10.288, 18.227], [4.142, 5.691, 22.374], [4.264, 7.313, 24.488], [6.221, 8.787, 24.498], [6.183, 10.176, 22.463], [-0.001, -0.172, 26.603], [8.305, 1.183, 28.664], [2.083, 2.638, 28.632], [2.087, 4.071, 26.513], [8.305, -0.158, 30.854], [0.136, 1.298, 33.004], [2.097, 2.831, 32.859], [2.003, 4.095, 30.75], [0.013, 5.751, 26.622], [8.32, 7.275, 28.814], [2.076, 8.722, 28.711], [2.077, 10.263, 26.67], [0.013, 5.706, 30.839], [8.259, 7.333, 32.869], [2.037, 9.094, 33.182], [2.116, 10.227, 30.764], [4.169, -0.185, 26.583], [4.168, 1.15, 28.678], [6.228, 2.647, 28.669], [6.237, 4.132, 26.624], [4.148, 11.576, 30.76], [4.037, 1.248, 32.805], [6.209, 2.931, 33.084], [6.312, 4.178, 30.689], [4.147, 5.748, 26.618], [4.16, 7.301, 28.762], [6.242, 8.754, 28.648], [6.247, 10.216, 26.514], [4.137, 5.679, 30.91], [4.207, 7.375, 33.006], [6.248, 8.791, 32.833], [6.176, 10.175, 30.794]]}, "run_times": ["r²SCAN+rVV10 relaxation of a strained layer in VASP, 2 runs (32 atoms): 1,770 to 2,746 s each on 16 vCPUs (AMD EPYC).", "r²SCAN and HSE06 levels of a strained layer in VASP, 2 runs (32 atoms): 601 to 1,557 s each on 16 vCPUs (AMD EPYC, Intel Xeon).", "r²SCAN levels of a strained layer, without and with spin–orbit coupling, in VASP, 2 runs (32 atoms): 410 to 669 s each on 16 vCPUs (AMD EPYC, Intel Xeon).", "r²SCAN relaxation of the superlattice in VASP (128 atoms): 4,100 s on 60 vCPUs (AMD EPYC)."]}